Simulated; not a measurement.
{"formula": "InF", "space_group": "Pnma", "property": "plasma frequency and Fermi velocity", "method": {"name": "r²SCAN+rVV10", "program": "The DFT code and BoltzTraP2 26.3.1", "known_error": "In our tests on 28 metals, its plasma frequencies missed the measured ones by 13% in the median and were mostly too high, most of all in the magnets Fe and FeSn, at 1.7 and 2.6 times the measured."}, "notes": ["BoltzTraP2 interpolated the bands from 234 irreducible k-points. The sums over the Fermi surface are at 300 K, without spin–orbit coupling. The plasma frequency is Drude's, unscreened. All electrons are taken to have one mean free path λ, which isn't calculated. Correlations that make electrons heavier are left out."], "caution": "The crystal's structure or ground state is in some doubt; see the notes after the results.", "values": {"plasma_frequency_eV": 1.86, "rms_fermi_velocity_1e5_m_per_s": 5.83, "resistivity_times_mean_free_path_1e-16_ohm_m2": 92.9, "lowest_plasma_frequency_eV": 1.09, "highest_plasma_frequency_eV": 2.23, "resistivity_times_mean_free_path_along_best_axis_1e-16_ohm_m2": 71.1, "resistivity_times_mean_free_path_along_worst_axis_1e-16_ohm_m2": 203}, "structure": {"cell": {"a": 4.664, "b": 4.092, "c": 7.914}, "sites": [["In", "4c", 0.2193, 0.25, 0.1129], ["F", "4c", 0.5204, 0.25, 0.8947]], "relaxed_in": "r²SCAN+rVV10", "starting_structure": "a calculated one from the Alexandria database"}, "ground_state": {"method": "r²SCAN+rVV10", "program": "dft", "energy_above_hull_meV_per_atom": 69, "magnetic_order": "none"}, "notes_on_the_results": {"notes": ["The plasma frequency is 2.23 eV along c, 2.05 along a and 1.09 along b, with a root mean square of 1.86. On their own k-mesh, these sums have 0.073 states per eV and atom at the Fermi level.", "The resistivity times λ is 71.1 × 10⁻¹⁶ Ω m² along c, 75.2 along a and 203 along b, with a harmonic mean of 92.9.", "The remaining notes are on the crystal's structure and ground state.", "Another structure of this formula, one built by analogy with a form of TlF, in space group Pbcm, lies 33 meV per atom below the crystal."]}, "run_times": {"this_property": ["r²SCAN+rVV10 single point with band energies, 3 runs (8 atoms, 320 k-points): from 6 s (bands at 92 k-points) to 10 s (bands at 320 k-points) on 16 vCPUs (Intel Xeon), summing to 25 s.", "BoltzTraP2, band interpolation and Boltzmann transport, 2 runs (8 atoms, 3 bands): 4 s (92 irreducible k-points) and 5 s (234 irreducible k-points) on 4 vCPUs (AMD EPYC).", "Together these used 7.3 vCPU-minutes."]}}